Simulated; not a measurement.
{"formula": "C10H16N4Se3", "space_group": "P2_1", "property": "orbital make-up of the electronic states", "method": {"name": "r²SCAN+rVV10, with Löwdin's projections of the states", "program": "our DFT code", "known_error": "In our tests on 61 crystals, our DFT code and VASP agreed within 0.05 eV on a centre and 1 point on a share nine times in ten, but another choice of orbitals often changes a share by 10 to 60% of itself, and typically moves a centre by 0.1 eV, or by 0.3 for an early metal's d and 0.7 for a metal's p."}, "notes": ["Our DFT code projects the states on free atoms' orbitals, made orthogonal by Löwdin's method, and our own script averages over energy, so counts and shares are approximate.", "A shell's centre is the mean energy of the middle 80% of its filled states, over all its element's atoms, and its marks are the means around their 10% and 90% points. Its count includes its share of the bonds, so a formally empty shell has one too.", "What a shell has below the lowest energy that is counted, as in the 2s bands of N, O and F, is left out, so its count can be short.", "Energies are from the valence-band top, and states are counted down to −12 eV. A shell may have gaps between its marks, so its centre is a mean and needn't be a level. Weight in a distant band can pull a mark far out, and the centre too.", "The shares of the highest filled and the lowest empty state are means over any states that are degenerate with them. Those within 0.3 eV can differ, since a flatter band nearby can outweigh that state.", "The rest of the states lies in shells that aren't named, such as most elements' outer s, or in no orbital, as between the atoms.", "These states are calculated without spin–orbit coupling, which would split Se 4p.", "The remaining notes are on the crystal's structure and ground state.", "In a crystal of molecules, the gap in r²SCAN+rVV10 was typically 35 to 45% narrower than by G₀W₀ in our tests."], "structure": {"cell": {"a": 5.15, "b": 10.486, "c": 12.758, "beta": 100.01}, "sites": [["C", "2a", 0.0009, 0, 0.1088], ["C", "2a", 0.0719, 0.7803, 0.6324], ["C", "2a", 0.0761, 0.9992, 0.749], ["C", "2a", 0.1405, 0.9038, 0.582], ["C", "2a", 0.1515, 0.3002, 0.3061], ["C", "2a", 0.1793, 0.5614, 0.9844], ["C", "2a", 0.1958, 0.4196, 0.1372], ["C", "2a", 0.3639, 0.1083, 0.6573], ["C", "2a", 0.3669, 0.4101, 0.6818], ["C", "2a", 0.4907, 0.8057, 0.2479], ["H", "2a", 0.0198, 0.3965, 0.8947], ["H", "2a", 0.0235, 0.438, 0.4775], ["H", "2a", 0.0081, 0.7105, 0.5698], ["H", "2a", 0.0512, 0.5338, 0.8167], ["H", "2a", 0.1599, 0.6653, 0.9797], ["H", "2a", 0.1852, 0.2174, 0.2587], ["H", "2a", 0.1588, 0.4138, 0.689], ["H", "2a", 0.2059, 0.0255, 0.1079], ["H", "2a", 0.2451, 0.7434, 0.6857], ["H", "2a", 0.292, 0.7922, 0.2654], ["H", "2a", 0.3132, 0.8949, 0.5439], ["H", "2a", 0.3349, 0.3218, 0.3602], ["H", "2a", 0.3816, 0.393, 0.5988], ["H", "2a", 0.3854, 0.5363, 0.9842], ["H", "2a", 0.4733, 0.8305, 0.1636], ["H", "2a", 0.4564, 0.5028, 0.7046], ["N", "2a", 0.089, 0.4074, 0.2318], ["N", "2a", 0.1116, 0.523, 0.0853], ["N", "2a", 0.1977, 1.0022, 0.6648], ["N", "2a", 0.3699, 0.1851, 0.7381], ["Se", "2a", 0.1465, 0.1294, 0.8475], ["Se", "2a", 0.4248, 0.3001, 0.0986], ["Se", "2a", 0.4553, 0.6255, 0.4546]], "relaxed_in": "r²SCAN+rVV10", "starting_structure": "a measured one from the Crystallography Open Database"}, "values": {"filled_shells": {"C 2p": {"electrons_per_atom": 2.7, "centre_eV": -5.73, "lower_mark_eV": -9.0, "upper_mark_eV": -3.4}, "H 1s": {"electrons_per_atom": 0.7, "centre_eV": -5.6, "lower_mark_eV": -9.7, "upper_mark_eV": -3.4}, "N 2p": {"electrons_per_atom": 3.1, "centre_eV": -5.62, "lower_mark_eV": -9.7, "upper_mark_eV": -1.4}, "Se 4p": {"electrons_per_atom": 4.1, "centre_eV": -1.79, "lower_mark_eV": -6.1, "upper_mark_eV": -0.1}}, "shares_within_0.3_eV_of_the_valence_band_top_percent": {"Se 4p": 86, "N 2p": 7, "C 2p": 4, "H 1s": 1, "the rest": 3}, "shares_within_0.3_eV_of_the_conduction_band_bottom_percent": {"C 2p": 45, "N 2p": 26, "Se 4p": 22, "H 1s": 3, "the rest": 5}, "shares_of_the_highest_filled_state_percent": {"Se 4p": 80, "N 2p": 14, "C 2p": 3, "H 1s": 1, "the rest": 2}, "shares_of_the_lowest_empty_state_percent": {"C 2p": 44, "N 2p": 26, "Se 4p": 20, "H 1s": 3, "the rest": 5}}, "ground_state": {"method": "r²SCAN+rVV10", "program": "our DFT code", "energy_above_hull_meV_per_atom": 181, "magnetic_order": "none"}, "notes_on_the_results": {"notes": ["The remaining notes are on the crystal's structure and ground state.", "Its volume ends 5% smaller than in the measured structure from which it began. The calculation leaves out thermal and zero-point expansion."]}, "run_times": {"this_property": ["Our DFT code, r²SCAN+rVV10 single point with density of states (66 atoms, 45 k-points, 330-point k-mesh for the density of states): 4.2 min on 16 vCPUs (AMD EPYC)."]}}